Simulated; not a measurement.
{"formula": "K2Mn(SO4)2·2H2O", "space_group": "P-1", "property": "relaxed structure and ground state", "method": {"name": "PBE", "program": "dft", "in_general": "The crystal is relaxed with density functional theory in a plane-wave PAW code, using PBE, a GGA functional, with spin. DFT starts from a learned potential's guess (PET-MAD or PET-OMat) where that lies near the starting structure, and from the starting structure too where the guess goes far. A few collinear magnetic orders are tried wherever a moment survives, and the relaxation keeps the starting symmetry unless such an order lowers it. All this is at 0 K, for perfectly ordered crystals, without zero-point energy, spin–orbit coupling, a Hubbard U or long-range dispersion forces."}, "caution": "Some of these results are doubtful; see the notes after them.", "structure": {"cell": {"a": 6.661, "b": 7.57, "c": 10.847, "alpha": 72.61, "beta": 73.76, "gamma": 69.03}, "sites": [["K", "2i", 0.2057, 0.2475, 0.1023], ["K", "2i", 0.2676, 0.7359, 0.4301], ["Mn", "2i", 0.2462, 0.033, 0.7494], ["H", "2i", 0.1622, 0.4241, 0.7154], ["H", "2i", 0.2625, 0.6698, 0.8652], ["H", "2i", 0.3781, 0.6806, 0.7135], ["H", "2i", 0.3632, 0.3267, 0.7933], ["S", "2i", 0.2615, 0.7799, 0.0738], ["S", "2i", 0.2635, 0.2285, 0.4131], ["O", "2i", 0.0672, 0.3607, 0.3589], ["O", "2i", 0.1097, 0.8747, 0.1841], ["O", "2i", 0.161, 0.6581, 0.04], ["O", "2i", 0.1892, 0.1155, 0.5484], ["O", "2i", 0.2412, 0.7355, 0.774], ["O", "2i", 0.2916, 0.3114, 0.7296], ["O", "2i", 0.3049, 0.9377, 0.9553], ["O", "2i", 0.3922, 0.0853, 0.3259], ["O", "2i", 0.4069, 0.3378, 0.419], ["O", "2i", 0.4731, 0.6601, 0.1165]], "relaxed_in": "PBE", "starting_structure": "a measured one from the Crystallography Open Database", "before_relaxation": {"space_group": "P-1", "cell": {"a": 6.574, "b": 7.332, "c": 10.7, "alpha": 72.89, "beta": 73.91, "gamma": 69.77}, "sites": [["K", "2i", 0.2094, 0.2512, 0.0997], ["K", "2i", 0.265, 0.734, 0.4267], ["Mn", "2i", 0.2475, 0.0274, 0.7495], ["H", "2i", 0.181, 0.409, 0.7205], ["H", "2i", 0.271, 0.668, 0.841], ["H", "2i", 0.335, 0.685, 0.718], ["H", "2i", 0.337, 0.327, 0.7836], ["S", "2i", 0.254, 0.7761, 0.0755], ["S", "2i", 0.2665, 0.2269, 0.4162], ["O", "2i", 0.0743, 0.3671, 0.363], ["O", "2i", 0.1087, 0.8808, 0.1824], ["O", "2i", 0.1417, 0.6583, 0.0441], ["O", "2i", 0.1894, 0.1053, 0.5476], ["O", "2i", 0.238, 0.7229, 0.7717], ["O", "2i", 0.2877, 0.3141, 0.7306], ["O", "2i", 0.3091, 0.9291, 0.9554], ["O", "2i", 0.3931, 0.089, 0.3244], ["O", "2i", 0.412, 0.3316, 0.4296], ["O", "2i", 0.4595, 0.6484, 0.1208]]}}, "values": {"volume_Å3_per_atom": 12.58, "density_g_per_cm3": 2.51, "formation_energy_eV_per_atom": -1.467, "band_gap_eV": 2.69, "least_direct_gap_eV": 2.69, "magnetic_order": "antiferromagnetic", "net_spin_moment_μB_per_formula_unit": 0.0, "largest_atomic_spin_moment_μB": 4.2}, "measured": ["Measured at an unlisted temperature: a = 6.574 Å, b = 7.332 Å, c = 10.700 Å, α = 72.89°, β = 73.91° and γ = 69.77° (Zeitschrift für Kristallographie 217, 242, 2002; COD 8103745). The relaxed volume is 5.4% larger. In the measured cell, the relaxed fractional coordinates put every atom but H within 0.14 Å of its measured place, and every H within 0.27 Å. A measured place of H is often rough, above all where it was found with X-rays, which hardly see H and put it too near the atom that it is bonded to."], "notes_on_the_results": {"notes": ["Relaxed K₂Mn(SO₄)₂·2H₂O: space group P-1, 38 atoms in the primitive cell, 12.58 Å³ per atom, 2.51 g/cm³", "Neighbours: K1 has 9 O at 2.78 to 3.02 Å. K2 has 8 O (7 at 2.81 to 2.92 and 1 at 3.31 Å) [1 more O at 3.43 Å]. Mn has 6 O at 2.17 to 2.25 Å [MnO₆ octahedron, angles 85 to 96°]. H1 and H2 have 1 O at 0.98 to 0.99 Å, and face 1 O at 1.81 to 1.94 Å (O–H···O 148 to 165°). H3 and H4 have 1 O at 1.00 Å, and face 1 O at 1.70 to 1.72 Å (O–H···O 162 to 170°). S1 and S2 have 4 O at 1.48 to 1.52 Å. O1, O3 and O9 have 1 S at 1.48 to 1.49 Å and 2 K at 2.84 to 3.01 Å. O2, O7 and O8 have 1 S at 1.51 to 1.52 Å, 1 Mn at 2.19 to 2.25 Å (S–O–Mn 132 to 136°) and 2 K at 2.78 to 3.02 Å. O4 has 1 S at 1.51 Å, 1 Mn at 2.18 Å (S–O–Mn 141°) and 2 K at 2.81 and 3.31 Å. O5 and O6 have 2 H at 0.98 to 1.00 Å (108 to 109° apart), 1 Mn at 2.17 to 2.20 Å and 1 K at 2.88 to 2.92 Å. O10 has 1 S at 1.49 Å and 1 K at 2.82 Å. The shortest K–S distance is 3.42 Å and K–Mn 3.98 Å.", "DFT ends in this structure both from the starting structure and from a learned potential's guess.", "Formation energy: −1.467 eV per atom, from bcc K (space group Im-3m), α-Mn (space group I-43m, taken as ferrimagnetic, unlike the real metal), H₂ molecules, orthorhombic S₈ (space group Fddd) and O₂ molecules.", "Magnetism: antiferromagnetic, with no net moment. Spins are opposed in all of the Mn–Mn pairs at 5.49 Å and in all at 5.58 Å. The spins form alternating (001) layers, 5.1 Å apart. The moments within atomic spheres, whose radii are about 0.4 of each atom's shortest bond and so grow with it, are Mn ±4.20 μB.", "This is the lowest state found from 16 collinear starts. On the structure relaxed from parallel spins, rougher runs with fewer k-points give the states these energies in meV per Mn, by the share of Mn–Mn pairs that are opposed: all at 5.49 Å, all at 5.58 Å, none at 6.66 Å and all at 7.57 Å, −5.0; all at 5.49 Å, all at 5.58 Å, all at 6.66 Å and all at 7.57 Å, −5.0; this order (all at 5.49 Å, all at 5.58 Å, none at 6.66 Å and none at 7.57 Å), −4.8; all at 5.49 Å, all at 5.58 Å, all at 6.66 Å and none at 7.57 Å, −4.8; parallel, 0. With the full k-points, and relaxed only where that promised a gain, this state lies 4.8 meV per Mn below parallel spins. Relaxing this order promised next to no gain, so its structure is the one to which the parallel start relaxed. The order that is lowest in the list has no final run to set against this one, so the pattern of the opposed spins is in doubt. The list leaves out further states, from −2.7 up.", "Band gap (PBE): 2.69 eV, direct, at the zone-boundary point k = (0.5, 0.5, 0). The conduction bands are as low at the zone-boundary point k = (0.5, 0.5, 0.5), to within 0.01 eV. Here k is in the reciprocal axes of the conventional cell."], "on_the_method": {"caveats": ["Relaxing this order promised next to no gain, so its structure is the one to which the parallel start relaxed. The order that is lowest in the list has no final run to set against this one, so the pattern of the opposed spins is in doubt."]}}, "run_times": {"this_calculation": ["The learned potential PET-OMat, first guess at the structure, which DFT may not use (38 atoms): 15 s on 4 vCPUs (Intel Xeon).", "PBE single point, 26 runs (spin-polarised): from 5 s (38 atoms, 18 k-points, light settings) to 77 s (38 atoms, 90 k-points) on 16 vCPUs, summing to 5.9 min.", "PBE relaxation, 2 runs (38 atoms, 18 k-points, spin-polarised, 7 steps): 12 to 22 s each on 16 vCPUs.", "PBE single point with band energies, 2 runs (38 atoms, 90 k-points, spin-polarised): 58 s (bands at 45 k-points) and 3.5 min (bands at 118 k-points) on 16 vCPUs (AMD EPYC).", "Together these used 2.9 vCPU-hours."]}}